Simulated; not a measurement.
{"formula": "Ca2PdSi", "space_group": "P2_1/m", "property": "electric field gradients and quadrupole couplings", "method": {"name": "r²SCAN", "program": "our DFT code", "known_error": "In our tests on 74 crystals, 83 quadrupole couplings of various elements lay typically 10% from the measured ones, and within 25% four times in five, though small ones can be far off."}, "notes": ["The gradients are for atoms at rest. Vzz is the tensor's principal value of largest size. A coupling is the size of eQVzz/h, for the isotope's tabulated quadrupole moment Q (Stone, IAEA, INDC(NDS)-0833, 2021). A site's number counts its element's sites in the structure's order.", "The gradient at Pd is what is left of large parts that cancel. In our repeats of gradients over 0.3 × 10²¹ V/m² that passed our other checks, our DFT code's and VASP's sizes differed by over a quarter at 3 of 36 sites of Pd and 12 of 55 of Pt."], "caution": "Some of these results are doubtful; see the notes after them.", "values": {"sites": {"Ca1": {"Vzz_1e21_V_per_m2": -1.17, "asymmetry": 0.9, "Vzz_axis": "at 57° to its shortest bond (to Pd)", "isotope": "43Ca", "quadrupole_coupling_size_MHz": 1.15, "highest_NQR_line_MHz": 0.225}, "Ca2": {"Vzz_1e21_V_per_m2": 1.48, "asymmetry": 0.64, "Vzz_axis": "along b", "isotope": "43Ca", "quadrupole_coupling_size_MHz": 1.46, "highest_NQR_line_MHz": 0.299}, "Pd": {"Vzz_1e21_V_per_m2": -20.0, "asymmetry": 0.13, "isotope": "105Pd", "quadrupole_coupling_size_MHz": 320, "highest_NQR_line_MHz": 95.5}, "Si": {"Vzz_1e21_V_per_m2": -1.72, "asymmetry": 0.81}}}, "structure": {"cell": {"a": 5.417, "b": 4.467, "c": 8.322, "beta": 101.33}, "sites": [["Ca", "2e", 0.2177, 0.25, 0.4205], ["Ca", "2e", 0.7174, 0.25, 0.9336], ["Pd", "2e", 0.6803, 0.25, 0.2743], ["Si", "2e", 0.1791, 0.25, 0.7713]], "relaxed_in": "r²SCAN", "starting_structure": "a calculated one from the Alexandria database"}, "ground_state": {"method": "r²SCAN", "program": "our DFT code", "energy_above_hull_meV_per_atom": 51, "magnetic_order": "none"}, "notes_on_the_results": {"notes": ["At Pd and Si, a coarser mesh of k-points may change the gradient by up to a quarter, or by 0.04 × 10²¹ V/m² where it is small.", "Where the asymmetry is near 1, Vzz's sign and axis say little."]}, "run_times": {"this_property": ["Our DFT code, r²SCAN single point with electric field gradients, 2 runs (8 atoms): 12 s (910 k-points) and 26 s (2,100 k-points) on 16 vCPUs (AMD EPYC)."]}}